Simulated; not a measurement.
{"formula": "MnInCl3", "space_group": "C2/m", "property": "refractive index and optical absorption", "method": {"name": "r²SCAN+U+rVV10 by independent particles, moved to HSE06's gap, without excitons, local fields, phonons or spin–orbit coupling", "program": "dft", "known_error": "We have no test on magnets, and in our tests on 54 other crystals with direct gaps over 1.2 eV, it missed the refractive index measured below the gap by 3% on average."}, "notes": ["In a magnet one shift for all transitions is crude, and those within an ion's own shell, which colour many such crystals, are missing. Local fields would lower the index and the absorption most for light polarised perpendicular to its layers. In our tests on four layered semiconductors, that index less the one within the layers was 0.2 to 0.6 too high, so a large birefringence may be half the real one, and a small one many times too small or of the wrong sign.", "Spin–orbit coupling, which is left out, may change the gap and this spectrum.", "The onsets share the error of HSE06's gap. We have no test on such magnets, and in our tests on 44 magnetic insulators of 3d metals HSE06 missed the measured gap by 0.7 eV on average.", "The remaining notes are on the crystal's structure and ground state.", "In our tests on five chlorides and bromides, the gap in r²SCAN with a U was up to 1.5 eV too narrow.", "r²SCAN+U+rVV10 can choose the wrong magnetic order, or give one to a crystal that really has none."], "caution": "The crystal's structure or ground state is in some doubt; see the notes after the results.", "values": {"refractive_index_at_long_wavelengths": 1.97, "electronic_permittivity": 3.89, "refractive_index_at_589_nm": 2.06, "refractive_index_at_589_nm_by_polarisation": {"perpendicular to the ab plane": 2.0, "along a": 2.02, "along b": 2.14}, "birefringence_at_long_wavelengths": 0.083, "birefringence_at_589_nm": 0.138, "abbe_number": 14, "onset_of_direct_absorption_at_1_per_μm_eV": 3.43, "onset_above_band_gap_eV": 0.01, "onset_of_direct_absorption_at_10_per_μm_eV": 3.44, "direct_absorption_at_589_nm_per_μm": 0, "efficiency_of_an_ideal_solar_cell_0.5_μm_thick_by_direct_absorption_percent": 1.6}, "structure": {"cell": {"a": 17.171, "b": 3.727, "c": 8.817, "beta": 99.08}, "sites": [["Mn", "4i", 0.1983, 0, 0.3293], ["In", "4i", 0.3984, 0, 0.0876], ["Cl", "4i", 0.0694, 0, 0.1607], ["Cl", "4i", 0.2551, 0, 0.8323], ["Cl", "4i", 0.3369, 0, 0.4952]], "relaxed_in": "r²SCAN+U+rVV10 (U = 1.7 eV on Mn)", "starting_structure": "a calculated one from the Alexandria database"}, "ground_state": {"method": "r²SCAN+U+rVV10", "program": "dft", "energy_above_hull_meV_per_atom": 31, "magnetic_order": "antiferromagnetic"}, "notes_on_the_results": {"notes": ["Every transition is moved up by 0.46 eV, which makes the least direct gap 3.43 eV, as in HSE06. That is also its band gap, to within 0.02 eV.", "The transition across r²SCAN+U+rVV10's least direct gap is allowed: its Kane energy 2|p|²/m is 2.15 eV, as a mean over polarisations. Another strong transition lies only 0.07 eV higher, and isn't counted.", "Some polarisation reaches 1 per μm at 3.43 eV, and at 4.01 eV all of them do, a spread of 0.59 eV. The first polarisation lies along b and the last at 34° from a, 90° apart.", "Up to 10 eV, the mean ε₂, smoothed by 0.1 eV, has peaks of 1.8 at 3.5 eV and 5.5 at 6.2 eV.", "The remaining notes are on the crystal's structure and ground state.", "The crystal lies 31 meV per atom above another structure of this formula, one built by analogy with a form of TlMnCl₃, in space group Pnma."]}, "run_times": {"this_property": ["HSE06 single point with band energies (20 atoms, 12 k-points, bands at 6 k-points, spin-polarised): 2.0 min on 16 vCPUs (Intel Xeon).", "PBEsol+U single point (20 atoms, 12 k-points, spin-polarised): 17 s on 4 vCPUs (Intel Xeon).", "HSE06 single point (20 atoms, 12 k-points, spin-polarised): 76 s on 16 vCPUs (Intel Xeon).", "r²SCAN+U+rVV10 single point with independent-particle optics (20 atoms, 80 k-points, 40-point k-mesh for the optics, 217 bands, k·p interpolation between the k-points, spin-polarised): 93 s on 16 vCPUs (AMD EPYC).", "r²SCAN+U+rVV10 single point with independent-particle optics (20 atoms, 80 k-points, 1 k-point for the optics, 63 empty bands, spin-polarised): 95 s on 16 vCPUs (Intel Xeon).", "Together these used 1.7 vCPU-hours."]}}